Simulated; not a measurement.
{"formula": "Sc8CSe3S3", "space_group": "R-3m", "property": "plasma frequency and Fermi velocity", "method": {"name": "r²SCAN", "program": "The DFT code and BoltzTraP2 26.3.1", "known_error": "In our tests on 28 metals, its plasma frequencies missed the measured ones by 13% in the median and were mostly too high, most of all in the magnets Fe and FeSn, at 1.7 and 2.6 times the measured."}, "notes": ["BoltzTraP2 interpolated the bands from 1469 irreducible k-points. The sums over the Fermi surface are at 300 K, without spin–orbit coupling. The plasma frequency is Drude's, unscreened. All electrons are taken to have one mean free path λ, which isn't calculated. Correlations that make electrons heavier are left out."], "values": {"plasma_frequency_eV": 2.53, "rms_fermi_velocity_1e5_m_per_s": 2.94, "resistivity_times_mean_free_path_1e-16_ohm_m2": 24.7, "lowest_plasma_frequency_eV": 1.88, "highest_plasma_frequency_eV": 2.79, "resistivity_times_mean_free_path_along_best_axis_1e-16_ohm_m2": 20.3, "resistivity_times_mean_free_path_along_worst_axis_1e-16_ohm_m2": 42.9}, "structure": {"cell": {"a": 7.37, "c": 18.558}, "sites": [["Sc", "6c", 0, 0, 0.2596], ["Sc", "18h", 0.1503, 0.8497, 0.0695], ["C", "3a", 0, 0, 0], ["Se", "9d", 0.5, 0, 0.5], ["S", "9e", 0.5, 0, 0]], "relaxed_in": "r²SCAN", "starting_structure": "a calculated one from the Alexandria database"}, "ground_state": {"method": "r²SCAN", "program": "dft", "energy_above_hull_meV_per_atom": 38, "magnetic_order": "none"}, "notes_on_the_results": {"notes": ["The plasma frequency is 2.79 eV in the ab plane and 1.88 along c, with a root mean square of 2.53. On their own k-mesh, these sums have 0.55 states per eV and atom at the Fermi level.", "The resistivity times λ is 20.3 × 10⁻¹⁶ Ω m² in the ab plane and 42.9 along c, with a harmonic mean of 24.7."]}, "run_times": {"this_property": ["r²SCAN single point with band energies, 9 runs (15 atoms, 196 k-points): from 11 s (bands at 40 k-points) to 80 s (bands at 1,469 k-points) on 16 vCPUs (AMD EPYC), summing to 5.2 min.", "BoltzTraP2, band interpolation and Boltzmann transport, 5 runs (15 atoms): from 2 s (5 bands, 40 irreducible k-points) to 13 s (7 bands, 1,469 irreducible k-points) on 4 vCPUs (AMD EPYC), summing to 24 s.", "Together these used 84 vCPU-minutes."]}}